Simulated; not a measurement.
{"film": "amorphous SrTiO₃", "guest": "Y", "charge": "+3", "method": "Plane-wave PAW DFT in our DFT code, at Γ, in fixed periodic cells with one added atom of the guest. Many starts were proposed by a learned potential, and r²SCAN found every structure here, with a cutoff of 330 eV, coarse grids and a held total spin. Energies are single points at those structures, with a free spin and the program's search for lower electronic states, in r²SCAN, r²SCAN+rVV10 and PBEsol at 570 eV, and in HSE06 and DD-PBE0 at 510 eV. (The cutoffs are smooth, and the program's warnings quote their upper ends, 10% higher.) Another method may prefer another site, spin or path than r²SCAN's. DD-PBE0 is PBE0 with 1/ε∞ of exact exchange, here 0.26. A full shell with a wide gap was tested for a magnetic state only in r²SCAN. There is no spin–orbit coupling, and no thermal or zero-point term. A cell's highest filled and lowest empty Kohn–Sham levels are given where they lie at the guest, shifted for its images, which can put them outside the gap.", "cells": "The film is modelled by 6 periodic cells, with no surface, which were chosen from 8 for a low energy and a wide gap. First the learned potential PET-MAD-S 1.6 quenched them from the melt at a median rate of about 60 K/ps, with springs to keep hot anions from pairing. r²SCAN, in an earlier build of our DFT code, then aged each by keeping whichever of over 100 local disturbances lowered it, and r²SCAN+rVV10 relaxed it to zero stress. This record uses 2 of them.", "check_against_measurements": "This film and charge haven't been checked. In the method's main check, which it missed, singly charged ions' barriers in SiO₂ and As₂Se₃ were about a quarter too low. Six looser comparisons were from 56% too low to 31% too high, and four disputed or doubtful measurements were missed by factors of 2 to 9.", "known_errors": "Cells' barriers scatter by a median 21% of their mean. A missed chain leaves a barrier too high, and a missed site too low. Searched twice as hard from another seed, 11 barriers under 2.8 eV moved by a mean of 7% (37% at worst). Higher ones are usually too high: 11 moved by a mean of 12% (39% at worst), mostly downwards. The RPA, at r²SCAN's structures, differed from 113 full shells' barriers by a mean of 4%, and VASP's r²SCAN from 14 barriers by 1%. In cells four times as large, 9 barriers at charge +1 moved by a mean of 1.4%, and 3 other saddles weren't found again. Real films have rarer and deeper traps, and other defects, than a few small cells do.", "film_alone": {"atoms_in_a_cell": {"O": 63, "Sr": 21, "Ti": 21}, "density_g_per_cm3": 4.22, "r²SCAN_permittivity_at_Γ_as_a_median_of_three_cells": {"static": 15.32, "optical": 3.8}, "gap_at_Γ_eV": {"r²SCAN": 3.57, "r²SCAN+rVV10": 3.56, "PBEsol": 3.17, "HSE06": 4.8, "DD-PBE0": 5.67}}, "definitions": "A cell's barrier is the highest top on the lowest chain of hops found that takes the guest from its lowest site to a site at least 10 Å away, and counts from the lowest site. The search, in r²SCAN, pulled the guest from the low sites in many directions, ran elastic bands between some of them, converged the saddles that mattered, and relaxed to both sides of each. The other methods were run only at the first site and r²SCAN's one or two highest tops, so they can miss their own highest. It's that atom's own barrier, with no field and no other defect. The charge is the whole cell's, and the barrier has no correction for its images. The film's strain energy is that of its atoms as they stand, with the guest taken away, over the untouched film. Its lasting change compares the last site with the first, each emptied and relaxed. Two of the film's atoms count as bonded up to 0.33 Å over their covalent radii's sum, unless both are Si, Ge, B or P and they share two or more N, O or C neighbours. A bond is listed as broken or made only if their distance also changes by over 0.5 Å, and a metal's contacts with metals, Si or Ge aren't listed.", "this_charge's_mean_energy_over_the_stablest_at_mid-gap_eV": {"r²SCAN": 0.0, "HSE06": 0.0}, "mean_barrier_eV": {"r²SCAN": 3.82, "r²SCAN+rVV10": 3.83, "PBEsol": 3.51, "HSE06": 3.81, "DD-PBE0": 3.83}, "methods_spread_percent_of_r²SCAN's": 8, "methods_agree_on_the_cells'_order": true, "rates": {"about": "log₁₀ of the rate a second of such a move, from each method's mean barrier, with an assumed prefactor of 10¹³ a second, no field, and the film and the charge unchanged. An error of 0.2 eV is 1.5 powers of ten at 400 °C.", "100 °C": {"r²SCAN": -38.6, "r²SCAN+rVV10": -38.7, "PBEsol": -34.4, "HSE06": -38.5, "DD-PBE0": -38.7, "r²SCAN's_slowest_and_fastest_cells": [-44.1, -33.1]}, "400 °C": {"r²SCAN": -15.6, "r²SCAN+rVV10": -15.7, "PBEsol": -13.3, "HSE06": -15.5, "DD-PBE0": -15.7, "r²SCAN's_slowest_and_fastest_cells": [-18.7, -12.5]}}, "by_cell": {"cell 1": {"search": "3 paths that a learned potential proposed, 121 pulls and 11 bands met 112 sites and 18 converged saddles, in 9,054 force calls, of which the last 5,119 gained little or nothing.", "barrier_eV": {"r²SCAN": 4.23, "r²SCAN+rVV10": 4.23, "PBEsol": 3.98, "HSE06": 4.32, "DD-PBE0": 4.34}, "r²SCAN": {"lowest_site": {"film's_bonds_changed": {"broken": {"Sr–O": 10, "Ti–O": 1}, "made": {"Sr–O": 8}}, "neighbours_Å": "O 2.27, O 2.28, O 2.30, O 2.32, O 2.36, O 2.42, O 2.43", "guest's_Bader_charge_e": 2.23, "cell's_moment_μB": 0, "film's_strain_energy_eV": 5.8, "atoms_within_3.6_Å_of_the_guest_xyz": "O 1.13 -1.34 1.43; O 1.23 -0.10 -1.91; O 0.25 2.27 -0.26; O -1.60 0.45 1.62; O -1.97 0.34 -1.25; O -0.90 -2.23 -0.32; O 2.30 0.64 0.47; Ti 1.84 2.58 0.52; Ti 3.01 -0.25 -1.20; Sr -0.28 -1.93 -2.78; Ti 2.69 -0.50 2.14; Sr -0.50 -1.39 3.19"}, "highest_top": {"distance_from_the_lowest_site_Å": 2.4, "film's_bonds_changed_since_then": {"broken": {"Sr–O": 5}, "made": {"Sr–O": 7}}, "neighbours_Å": "O 2.06, O 2.26, O 2.32, O 2.35, O 2.73", "guest's_Bader_charge_e": 2.21, "cell's_moment_μB": 0, "film's_strain_energy_eV": 7.91, "atoms_within_3.6_Å_of_the_guest_xyz": "O 1.69 -0.17 -1.16; O -1.63 1.55 -0.23; O 1.73 0.86 1.28; O -0.85 -1.10 -1.89; O -2.27 -1.46 0.39; Ti 2.93 0.81 -0.08; Ti -1.56 -2.51 -0.96; Sr -2.43 0.55 1.86; O -0.90 -0.80 3.20; O -0.11 -3.41 -0.50; O 1.31 -2.45 2.06; O -0.84 2.69 2.12"}, "hops": [{"top_eV": 4.23, "neighbours_at_the_top_Å": "O 2.06, O 2.26, O 2.32, O 2.35, O 2.73", "next_site_eV": 1.37, "neighbours_there_Å": "O 2.13, O 2.13, O 2.18, O 2.46, O 2.50, O 2.66", "guest_moves_Å": 4.1, "film's_largest_move_Å": 3.0, "lesser_sites_passed": 1}, {"top_eV": 2.79, "neighbours_at_the_top_Å": "O 2.14, O 2.15, O 2.15, O 2.32, O 2.84, O 3.05, Sr 3.67", "next_site_eV": 0.76, "neighbours_there_Å": "O 2.15, O 2.19, O 2.21, O 2.26, O 2.60, O 3.00", "guest_moves_Å": 3.1, "film's_largest_move_Å": 2.6}, {"top_eV": 1.04, "neighbours_at_the_top_Å": "O 2.16, O 2.18, O 2.27, O 2.34, O 2.75, O 2.86, O 2.94", "next_site_eV": 0.48, "neighbours_there_Å": "O 2.23, O 2.23, O 2.24, O 2.35, O 2.40, O 2.43, O 2.73", "guest_moves_Å": 0.1, "film's_largest_move_Å": 1.7, "lesser_sites_passed": 2}, {"top_eV": 1.3, "neighbours_at_the_top_Å": "O 2.20, O 2.24, O 2.25, O 2.38, O 2.42, O 2.58, O 2.77", "next_site_eV": 0.93, "neighbours_there_Å": "O 2.16, O 2.26, O 2.28, O 2.29, O 2.32, O 2.47, O 2.92", "guest_moves_Å": 1.5, "film's_largest_move_Å": 1.7, "lesser_sites_passed": 4}, {"top_eV": 3.77, "neighbours_at_the_top_Å": "O 2.15, O 2.19, O 2.23, O 2.29, O 2.34, O 2.84", "next_site_eV": 2.11, "neighbours_there_Å": "O 2.22, O 2.28, O 2.31, O 2.32, O 2.33, O 2.36, O 2.57", "guest_moves_Å": 4.0, "film's_largest_move_Å": 1.5, "lesser_sites_passed": 1}], "film's_bonds_changed_at_the_end": {"broken": {"Sr–O": 14, "Ti–O": 3}, "made": {"Sr–O": 12, "Ti–O": 6}}, "lasting_change_in_the_film_eV": 1.15}}, "cell 2": {"search": "8 paths that a learned potential proposed, 284 pulls and 11 bands met 209 sites and 50 converged saddles, in 18,195 force calls, of which the last 2,592 gained little or nothing.", "barrier_eV": {"r²SCAN": 3.41, "r²SCAN+rVV10": 3.42, "PBEsol": 3.05, "HSE06": 3.3, "DD-PBE0": 3.31}, "r²SCAN": {"lowest_site": {"film's_bonds_changed": {"broken": {"Sr–O": 17, "Ti–O": 1}, "made": {"Sr–O": 18}}, "neighbours_Å": "O 2.15, O 2.16, O 2.23, O 2.24, O 2.26, O 3.04", "guest's_Bader_charge_e": 2.23, "cell's_moment_μB": 0, "film's_strain_energy_eV": 4.69, "atoms_within_3.6_Å_of_the_guest_xyz": "O 0.53 2.07 0.15; O -0.45 -0.69 -1.99; O 0.29 -1.71 1.41; O -2.20 -0.19 0.40; O 2.24 -0.25 0.12; O -1.79 1.95 -1.50; Ti 2.28 -1.81 0.92; Ti -3.04 1.14 -0.54; Ti -0.57 0.68 -3.24; O 1.67 -2.84 -0.67; O 0.57 2.04 -2.73"}, "highest_top": {"distance_from_the_lowest_site_Å": 2.2, "film's_bonds_changed_since_then": {"broken": {"Sr–O": 17, "Ti–O": 3}, "made": {"Sr–O": 11, "Ti–O": 2}}, "neighbours_Å": "O 2.02, O 2.16, O 2.30, O 2.31, O 2.36, O 2.47, Sr 3.04", "guest's_Bader_charge_e": 2.17, "cell's_moment_μB": 0, "film's_strain_energy_eV": 7.36, "atoms_within_3.6_Å_of_the_guest_xyz": "O -0.89 0.46 1.76; O 1.16 -1.42 1.15; O 2.17 0.64 -0.41; O -1.03 1.00 -1.82; O -1.55 -1.51 -0.93; O -0.27 2.44 0.22; Sr 1.33 -0.51 -2.68; Ti -2.05 2.27 -0.38; Ti -2.04 -0.51 -2.34; Ti -0.73 2.29 2.21; Sr 1.88 0.23 2.90"}, "hops": [{"top_eV": 3.41, "neighbours_at_the_top_Å": "O 2.02, O 2.16, O 2.30, O 2.31, O 2.36, O 2.47, Sr 3.04", "next_site_eV": 1.78, "neighbours_there_Å": "O 2.13, O 2.21, O 2.22, O 2.22, O 2.24, O 2.39", "guest_moves_Å": 2.8, "film's_largest_move_Å": 4.3, "lesser_sites_passed": 5}, {"top_eV": 2.9, "neighbours_at_the_top_Å": "O 2.06, O 2.24, O 2.25, O 2.33, O 2.39, O 2.61, Sr 3.06, O 3.09", "next_site_eV": 1.94, "neighbours_there_Å": "O 2.13, O 2.24, O 2.24, O 2.26, O 2.29, O 2.69, O 2.82, Sr 3.23", "guest_moves_Å": 3.1, "film's_largest_move_Å": 1.9, "lesser_sites_passed": 4}, {"top_eV": 2.41, "neighbours_at_the_top_Å": "O 2.12, O 2.17, O 2.18, O 2.19, O 2.29, O 2.97, Sr 3.85", "next_site_eV": 1.37, "neighbours_there_Å": "O 2.23, O 2.27, O 2.28, O 2.29, O 2.31, O 2.47, O 2.48", "guest_moves_Å": 2.4, "film's_largest_move_Å": 1.5, "lesser_sites_passed": 3}, {"top_eV": 1.65, "top_is": "the highest point of a pull or a band, as no saddle converged", "neighbours_at_the_top_Å": "O 2.20, O 2.22, O 2.27, O 2.30, O 2.34, O 2.34, O 2.57", "next_site_eV": 1.4, "neighbours_there_Å": "O 2.17, O 2.21, O 2.26, O 2.27, O 2.29, O 2.35", "guest_moves_Å": 0.7, "film's_largest_move_Å": 1.0}, {"top_eV": 1.84, "neighbours_at_the_top_Å": "O 2.12, O 2.21, O 2.23, O 2.32, O 2.46, O 2.60, O 2.79", "next_site_eV": 1.16, "neighbours_there_Å": "O 2.11, O 2.14, O 2.18, O 2.25, O 2.32, O 2.80", "guest_moves_Å": 1.7, "film's_largest_move_Å": 1.1}, {"top_eV": 2.45, "neighbours_at_the_top_Å": "O 2.12, O 2.13, O 2.15, O 2.21", "next_site_eV": 1.64, "neighbours_there_Å": "O 2.21, O 2.22, O 2.24, O 2.28, O 2.34, O 2.80", "guest_moves_Å": 2.1, "film's_largest_move_Å": 1.1}], "film's_bonds_changed_at_the_end": {"broken": {"Sr–O": 19, "Ti–O": 1}, "made": {"Sr–O": 19, "Ti–O": 1}}, "lasting_change_in_the_film_eV": -1.41}}}, "doubts": ["Some of these results are doubtful; see the notes after them."], "notes_on_the_results": {"doubts": ["In cell 1 the guest leaves the film damaged, so a lower way probably exists, which may be a collective one.", "In the single step over the highest top in cell 2, one of the film's atoms moves 1.2 Å, and the guest only 0.2 Å. That may be what frees the guest, or a lower chain may avoid it."]}, "run_times": ["further relaxations at one charge, in r²SCAN at the searches' cutoff, in our DFT code, 2 runs (106 atoms): 77 to 110 s each on one H100.", "a stretch of the search for hops, in r²SCAN at the searches' cutoff, in our DFT code, 4 runs (106 atoms): 336 to 1,327 s each on one H100.", "searches for saddles and their ends with a learned potential, and not DFT, 4 runs (106 atoms): 766 to 863 s each on one shared H100.", "saddles from proposed paths, in r²SCAN at the searches' cutoff, in our DFT code, 2 runs (106 atoms): 91 to 164 s each on one H100.", "single points in r²SCAN, with the search for lower states, in our DFT code, 8 runs (105 to 106 atoms): 187 to 664 s each on 8 vCPUs (AMD EPYC 9755).", "single points in r²SCAN, then r²SCAN+rVV10, then PBEsol, with the search for lower states, in our DFT code, 4 runs (106 atoms): 153 to 191 s each on 8 vCPUs (AMD EPYC 9755).", "single points in HSE06, then DD-PBE0, with the search for lower states, in our DFT code, 4 runs (106 atoms): 16 to 22 s each on one H100.", "relaxations of the film with the guest taken out, in r²SCAN at the searches' cutoff, in our DFT code, 2 runs (105 atoms): 424 to 500 s each on 4 vCPUs (AMD EPYC 9755)."]}